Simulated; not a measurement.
{"formula": "BaSrPuN3", "space_group": "C2/c", "property": "Bader charges", "method": {"name": "r²SCAN, with Bader's analysis of the density", "program": "our DFT code", "known_error": "In our tests on over 100 crystals, our DFT code's and VASP's mean charges of an element differed by 0.01 e in the median, and by about 0.3 e at most, in perchlorates, where our DFT code's match a calculation with all the electrons."}, "notes": ["Sites are numbered by element in the order of the structure's list, and are given only where an element's atoms differ by 0.05 e or more.", "A Bader charge is not an oxidation state: in a salt it's usually smaller, and in an alloy it also counts how the atoms share the space.", "Our own script averages the atoms' charges, and gives any maximum of the density on a bond between two like atoms of a non-metal or metalloid to those atoms.", "The values leave out spin–orbit coupling.", "The remaining notes are on the crystal's structure and ground state.", "A partly filled 5f shell has several states in r²SCAN, and a calculation can end in one that is up to 0.1 eV per atom above the lowest, with another gap and another ranking of the magnetic orders.", "r²SCAN puts the filled 5f levels of plutonium too high and the empty ones too low, so the real gap may be much wider than r²SCAN's.", "r²SCAN can choose the wrong magnetic order, or give one to a crystal that really has none."], "caution": "The crystal's structure or ground state is in some doubt; see the notes after the results.", "values": {"mean_charges_e": {"Ba": 1.4, "Sr": 1.44, "Pu": 1.97, "N": -1.6}, "charges_of_unlike_sites_e": {"N1": -1.68, "N2": -1.57}, "mean_basin_volumes_Å3": {"Ba": 27.4, "Sr": 18.1, "Pu": 18.4, "N": 18.0}}, "structure": {"cell": {"a": 6.161, "b": 12.805, "c": 6.069, "beta": 99.38}, "sites": [["Ba", "4e", 0, 0.2438, 0.25], ["Sr", "4e", 0, 0.5761, 0.25], ["Pu", "4e", 0, 0.9377, 0.25], ["N", "4e", 0, 0.7717, 0.25], ["N", "8f", 0.2097, 0.0446, 0.5068]], "relaxed_in": "r²SCAN", "starting_structure": "a calculated one from the Alexandria database"}, "ground_state": {"method": "r²SCAN", "program": "our DFT code", "energy_above_hull_meV_per_atom": 70, "magnetic_order": "ferromagnetic"}, "notes_on_the_results": {"notes": ["The remaining notes are on the crystal's structure and ground state.", "The ground state's moments on plutonium are the spins alone, without the orbital moments that spin–orbit coupling brings. The real moments on plutonium, and their order, may be quite different, or they may vanish."]}, "run_times": {"this_property": ["Our DFT code, r²SCAN single point with Bader charges (12 atoms, 192 k-points, spin-polarised): 69 s on 16 vCPUs (Intel Xeon)."]}}